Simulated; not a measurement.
{"formula": "Ni2InSbO6", "space_group": "R3", "property": "infrared spectrum", "method": {"name": "r²SCAN+U (U = 2.4 eV on Ni), from the harmonic vibrations at Γ and the Born charges, with those charges from Berry phases, and with the electronic permittivity in HSE06", "program": "dft", "known_error": "In our tests of r²SCAN on 200 measured infrared and Raman lines of 41 crystals, half of the frequencies were within 1.6% and nine in ten within 7%, soft ones worst, but no intensity was compared with a measurement; none of those tests was on a magnet."}, "notes": ["By symmetry, the optical modes are 9A + 9E, seen in both Raman and infrared spectra.", "The lines are at their harmonic, transverse frequencies. Stability away from Γ wasn't calculated. Intensities are areas, averaged over directions and for a mole of the formula as it's written. A relative one has the largest as 100. Brackets give the direction of the field that is absorbed. Only the main shares of the kinetic energy are given. A line with no motion named may still stretch bonds.", "The values leave out spin–orbit coupling.", "The remaining notes are on the crystal's structure and ground state.", "In our tests on oxides of divalent Mn or Ni, the gap in r²SCAN with a U was mostly too narrow, by up to 1.8 eV.", "r²SCAN+U can choose the wrong magnetic order, or give one to a crystal that really has none."], "caution": "Some of these results are doubtful; see the notes after them.", "values": {"infrared_active_lines": 18, "strongest_line_cm-1": 417, "its_intensity_km_per_mol": 1432, "total_intensity_km_per_mol": 6097, "highest_polar_longitudinal_frequency_cm-1": 699, "lines": [{"frequency_cm-1": 156, "symmetry": "A (∥ c)", "relative_intensity": 2, "raman_active": true, "kinetic_energy": "In 49%, Ni 32%"}, {"frequency_cm-1": 189, "symmetry": "E (⊥ c)", "relative_intensity": 6, "raman_active": true, "kinetic_energy": "In 62%, Ni 17%, Sb 15%"}, {"frequency_cm-1": 204, "symmetry": "A (∥ c)", "relative_intensity": 6, "raman_active": true, "kinetic_energy": "Ni 62%, Sb 16%"}, {"frequency_cm-1": 221, "symmetry": "E (⊥ c)", "relative_intensity": 0, "raman_active": true, "kinetic_energy": "Ni 82%"}, {"frequency_cm-1": 270, "symmetry": "E (⊥ c)", "relative_intensity": 2, "raman_active": true, "kinetic_energy": "Ni 50%, O 25%, Sb 22%"}, {"frequency_cm-1": 274, "symmetry": "A (∥ c)", "relative_intensity": 28, "raman_active": true, "kinetic_energy": "Ni 56%, O 27%"}, {"frequency_cm-1": 300, "symmetry": "E (⊥ c)", "relative_intensity": 8, "raman_active": true, "kinetic_energy": "O 84%"}, {"frequency_cm-1": 340, "symmetry": "A (∥ c)", "relative_intensity": 32, "raman_active": true, "kinetic_energy": "O 55%, Sb 24%, Ni 18%"}, {"frequency_cm-1": 340, "symmetry": "E (⊥ c)", "relative_intensity": 31, "raman_active": true, "kinetic_energy": "O 85%", "motion": "stretches Ni–O"}, {"frequency_cm-1": 407, "symmetry": "A (∥ c)", "relative_intensity": 3, "raman_active": true, "kinetic_energy": "O 96%"}, {"frequency_cm-1": 417, "symmetry": "E (⊥ c)", "relative_intensity": 100, "raman_active": true, "kinetic_energy": "O 89%", "motion": "stretches Ni–O"}, {"frequency_cm-1": 438, "symmetry": "A (∥ c)", "relative_intensity": 22, "raman_active": true, "kinetic_energy": "O 95%", "motion": "stretches Ni–O"}, {"frequency_cm-1": 474, "symmetry": "E (⊥ c)", "relative_intensity": 78, "raman_active": true, "kinetic_energy": "O 93%", "motion": "stretches Ni–O"}, {"frequency_cm-1": 531, "symmetry": "A (∥ c)", "relative_intensity": 18, "raman_active": true, "kinetic_energy": "O 98%", "motion": "stretches Ni–O"}, {"frequency_cm-1": 545, "symmetry": "E (⊥ c)", "relative_intensity": 17, "raman_active": true, "kinetic_energy": "O 97%", "motion": "stretches Sb–O"}, {"frequency_cm-1": 606, "symmetry": "A (∥ c)", "relative_intensity": 32, "raman_active": true, "kinetic_energy": "O 95%", "motion": "stretches Sb–O"}, {"frequency_cm-1": 641, "symmetry": "E (⊥ c)", "relative_intensity": 38, "raman_active": true, "kinetic_energy": "O 96%", "motion": "stretches Sb–O"}, {"frequency_cm-1": 689, "symmetry": "A (∥ c)", "relative_intensity": 0, "raman_active": true, "kinetic_energy": "O 100%", "motion": "stretches Sb–O"}]}, "structure": {"cell": {"a": 5.228, "c": 14.066}, "sites": [["Ni", "3a", 0, 0, 0], ["Ni", "3a", 0, 0, 0.4946], ["In", "3a", 0, 0, 0.2064], ["Sb", "3a", 0, 0, 0.6972], ["O", "9b", 0.0137, 0.7162, 0.6015], ["O", "9b", 0.0254, 0.3469, 0.7625]], "relaxed_in": "r²SCAN+U (U = 2.4 eV on Ni)", "starting_structure": "a calculated one from the Materials Project"}, "measured": ["The measured highest Raman-active phonon that isn't an LO mode is 702 cm⁻¹, at room temperature, by Raman spectroscopy, on a single crystal (Prosnikov et al., arXiv:1906.12327, 2019).", "A measured frequency includes anharmonicity, which a harmonic one leaves out, and a mode that the measurement doesn't see can lie higher."], "ground_state": {"method": "r²SCAN+U", "program": "dft", "energy_above_hull_meV_per_atom": 3, "magnetic_order": "ferrimagnetic"}, "notes_on_the_results": {"notes": ["The field's k-mesh was a little too coarse. So HSE06's response is corrected by half of the change that PBEsol+U shows from that mesh to a converged one, since HSE06's electronic permittivity changed by about that share in our tests. Uncorrected, the mean electronic permittivity is 4.23. In our tests HSE06's electronic permittivity was 5% below the measured one in MnO, and 7 to 25% below PBEsol+U's in four oxides.", "The Born charges, as means over directions and each element's atoms, are 2.03 for Ni, 3.53 for In, 4.71 for Sb and −2.05 for O.", "The remaining notes are on the crystal's structure and ground state.", "Its opposed Ni moments are equal, as in an antiferromagnet, and it counts as ferrimagnetic only because no symmetry relates their sites."]}, "run_times": {"this_property": ["r²SCAN+U finite-difference Γ-point phonons with their ground state (10 atoms, 5×5×5 k-mesh, spin-polarised): 6.3 min on 16 vCPUs (AMD EPYC).", "r²SCAN+U single point with Berry-phase polarisation (10 atoms, 6×6×6 k-mesh, spin-polarised): 64 s on 4 vCPUs (AMD EPYC).", "r²SCAN+U single point with Berry-phase polarisation, 20 runs (10 atoms, 6×6×6 k-mesh, spin-polarised): 40 to 56 s each on 16 vCPUs (AMD EPYC), summing to 16 min.", "HSE06 single point (10 atoms, 50 k-points, spin-polarised): 36 s on 16 vCPUs (AMD EPYC).", "HSE06 DFPT permittivity and Born charges with their ground state (10 atoms, 50 k-points, spin-polarised): 11 min on 16 vCPUs (AMD EPYC).", "PBEsol+U single point, 2 runs (10 atoms, spin-polarised): 9 s (98 k-points) and 18 s (7×7×7 k-mesh) on 4 vCPUs (AMD EPYC).", "PBEsol+U single point with band energies (10 atoms, 7×7×7 k-mesh, bands at 92 k-points, spin-polarised): 11 s on 16 vCPUs (Intel Xeon).", "PBEsol+U single point with band energies (10 atoms, 7×7×7 k-mesh, bands at 25 k-points, spin-polarised): 20 s on 4 vCPUs (AMD EPYC).", "PBEsol+U DFPT permittivity and Born charges with their ground state (10 atoms, 50 k-points, spin-polarised): 89 s on 4 vCPUs (AMD EPYC).", "PBEsol+U DFPT permittivity and Born charges with their ground state (10 atoms, 5×5×5 k-mesh, 6×6×6 k-mesh for the field's response in a reduced basis, spin-polarised): 2.8 min on 16 vCPUs (AMD EPYC).", "Together these used 10 vCPU-hours."]}}